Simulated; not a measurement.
{"material": "amorphous SiO₂/largely crystalline HfO₂ with an oxide layer of 75% P and 25% Pa", "family": "dipole layers between amorphous silica and largely crystalline hafnia", "design": {"dopant": "P", "codopant": "Pa", "share": 25}, "added_cations_1e14_per_cm2": {"P": 5.44, "Pa": 1.81}, "method": "Learned potentials made this structure. NEP89 quenched the two films, and PET-MAD relaxed them, and then, with every mass set to 25 u, melted the middle of the stack at 5000 K, held it at 3200 K for 4.5 ps, cooled it to 1400 K in 9 ps and then to 100 K, and relaxed it. r²SCAN at 500 eV (PAW, Γ point, dipole correction) then relaxed it for up to 12 steps, towards 0.12 eV/Å. Atoms tagged 0 stayed where the potentials put them, and those tagged 2 moved as one body. The undoped stacks' and crystalline oxides' values were calculated beforehand in the DFT code, with the same PAW files. A threshold shift is the vacuum step of a blank, which is the same stack with a layer of HfO₂, less this stack's. In trials with P alone, no chain of bonds joined the silica to the hafnia in 3 of 16 cells. The shift of such a cell is that of two separate faces with the oxide between them, and not of a bonded gate stack.", "check_against_measurements": "This method missed its check: for six elements, differences between mean shifts were 0.32 V off, where 0.25 was allowed and predicting no change gives 0.44. That supports a large change's direction, and not its size. The other quantities are unchecked. No measured shift was compared for P. No measured shift was compared for Pa.", "limits": "There is no silicon channel, gate metal or fixed charge, and the layer was put at the interface by hand. The potentials have no explicit long-range electrostatics. PET-MAD's energies favour large dipoles more than r²SCAN's do, so it probably exaggerates differences between layers. The slab's free faces can set its gap. The melt's height is fixed by an assumed volume for each oxide, which the added thickness mostly repeats.", "note": "This is one small glass. Its step scatters from glass to glass by 0.6 to 1.2 V, depending on the layer, so only the mean of many is a prediction. A state's shares are as the DFT code divides it among the atoms, and another division would give other shares.", "zero_of_the_shifts": "The blank only adds HfO₂ to HfO₂, which should shift nothing, yet its vacuum step lies 0.26 ± 0.05 V from that of the stack with no layer, for an unknown cause. So the zero of these shifts is unsure by about that much, and those from the blank were mostly more negative than the measured ones.", "threshold_shift_of_all_cells_V": {"mean": -0.594, "standard_error": 0.094, "cells": 126, "mean_from_the_stack_with_no_layer": -0.326}, "r2SCAN": {"vacuum_step_hafnia_less_silica_eV": -2.304, "slab_gap_eV": 2.249, "highest_filled_state_shares": {"Si": 0.0, "O": 0.91, "Hf": 0.01, "P": 0.04, "Pa": 0.03}, "lowest_empty_state_shares": {"Si": 0.0, "O": 0.11, "Hf": 0.01, "P": 0.0, "Pa": 0.88}, "threshold_shift_V": 0.282, "largest_force_left_eV_per_angstrom": 0.103, "dopants": {"P": {"effective_coordination_number": 3.88, "oxygen_bond_angstrom": 1.54, "share_of_its_oxygens_on_Si": 0.3, "share_of_its_oxygens_on_Hf": 0.43}, "Pa": {"effective_coordination_number": 4.93, "oxygen_bond_angstrom": 2.172, "share_of_its_oxygens_on_Si": 0.18, "share_of_its_oxygens_on_Hf": 0.82}}, "Si_O_Si_bridges": 43, "oxygens_on_one_Si": 11, "O_O_bonds": 0}, "structure_from_the_learned_potentials": {"cell_angstrom": [10.5, 10.5, 30.0], "elements": "Si O Si O Si O Si Si O O O Si O Si O O O Si O O O O Si O Si O O O O Si O O O O O O Si Si Si Si Si O O O O O Si O O O O O O O O O Si O O O Si Si O O O Si O Si O O Si Si O O Hf Hf O O Hf O Hf O O O O Hf Hf O Hf O Hf O O Hf O O O O O Hf O Hf O O O O Hf O O O O Hf O O Hf O O Hf Hf O O Hf O Hf Hf O Hf O O O Hf O O O Hf O O O O O O Hf Hf O P P O O O Pa O O O O O O P O P P O O O O O O Pa P O O O O", "tags": "0101000011111101111111011001100100101110100001111000001000010100110100101212211221211221122211122111212111112212111122111222121212212212221212221111111111111111111111111111", "positions_angstrom": [[3.743, 9.258, 7.164], [5.08, 3.068, 11.122], [0.996, 9.025, 6.323], [6.762, 8.607, 17.651], [5.669, 6.847, 7.33], [3.729, 0.395, 7.378], [1.188, 6.043, 6.003], [9.689, 3.949, 5.772], [8.13, 8.459, 12.153], [10.374, 9.72, 12.121], [8.566, 3.326, 12.973], [8.696, 1.101, 9.233], [1.221, 7.442, 9.956], [1.994, 4.429, 10.55], [6.398, 7.084, 8.755], [8.222, 5.935, 13.458], [0.134, 7.153, 14.95], [7.7, 4.449, 13.819], [0.57, 4.532, 9.695], [8.792, 10.184, 10.055], [1.479, 3.618, 18.218], [2.063, 2.996, 11.373], [3.985, 4.706, 6.125], [8.251, 0.68, 12.38], [2.988, 3.544, 17.611], [5.349, 4.508, 5.199], [6.988, 3.467, 7.033], [8.618, 2.305, 10.355], [3.893, 3.247, 13.609], [10.188, 5.199, 8.438], [9.614, 4.097, 7.399], [10.493, 1.896, 11.904], [8.946, 6.193, 8.722], [3.477, 3.138, 6.363], [2.003, 5.646, 11.636], [4.702, 2.614, 8.445], [5.294, 2.981, 12.728], [8.578, 6.873, 12.187], [4.905, 3.733, 9.646], [4.295, 1.884, 7.06], [8.888, 2.121, 11.97], [2.595, 9.152, 6.015], [4.532, 5.652, 7.375], [8.241, 4.316, 5.067], [0.747, 9.041, 7.933], [3.412, 4.466, 9.723], [1.209, 7.054, 11.548], [7.71, 6.199, 10.984], [10.171, 6.81, 11.95], [8.18, 1.117, 6.028], [0.695, 7.567, 5.656], [9.844, 1.242, 8.038], [0.072, 10.287, 5.835], [0.232, 5.026, 5.186], [1.72, 9.99, 10.222], [2.716, 5.594, 5.6], [6.854, 4.629, 5.881], [5.634, 1.477, 6.248], [7.288, 1.22, 8.439], [6.218, 4.222, 13.233], [9.772, 1.103, 6.386], [8.838, 9.839, 11.676], [5.046, 8.304, 6.828], [3.22, 8.6, 8.557], [6.293, 4.648, 9.431], [7.359, 5.955, 9.447], [6.85, 6.189, 6.391], [1.726, 8.755, 9.176], [0.929, 5.877, 7.614], [10.278, 2.436, 5.588], [1.438, 9.826, 11.814], [7.044, 1.832, 6.943], [3.469, 5.273, 17.536], [3.057, 3.117, 22.921], [5.489, 8.448, 19.186], [1.808, 6.609, 24.507], [5.912, 4.863, 24.931], [9.843, 6.693, 19.425], [2.797, 10.099, 20.775], [0.662, 4.86, 24.933], [1.809, 3.111, 24.507], [4.815, 6.571, 19.682], [8.307, 3.11, 22.921], [6.012, 9.157, 15.265], [8.986, 1.29, 21.271], [9.72, 8.359, 23.403], [7.059, 3.112, 24.508], [5.874, 0.646, 17.181], [2.752, 3.333, 20.887], [0.664, 8.36, 24.927], [4.471, 8.363, 23.403], [5.586, 10.113, 23.118], [6.514, 2.783, 19.91], [5.75, 0.646, 14.971], [9.247, 9.844, 19.086], [0.664, 1.362, 24.93], [8.306, 6.614, 22.92], [1.454, 10.186, 19.195], [10.338, 1.014, 17.107], [5.595, 4.742, 19.46], [3.105, 4.865, 24.879], [8.45, 6.627, 20.866], [0.334, 6.608, 23.118], [4.035, 9.911, 19.153], [4.21, 8.47, 21.258], [4.185, 1.371, 21.101], [8.192, 9.944, 20.784], [9.54, 8.432, 21.296], [0.336, 3.112, 23.117], [3.055, 10.111, 22.919], [1.663, 1.691, 20.63], [9.721, 4.859, 23.404], [1.698, 8.291, 20.896], [7.819, 2.541, 17.402], [0.964, 1.582, 18.62], [1.736, 5.012, 20.498], [8.356, 1.365, 24.879], [1.807, 10.11, 24.504], [0.34, 8.505, 19.286], [4.267, 4.781, 21.316], [5.318, 2.691, 15.609], [9.721, 1.362, 23.403], [5.913, 1.361, 24.932], [7.057, 6.612, 24.506], [8.377, 3.146, 20.737], [3.106, 8.362, 24.878], [3.036, 6.687, 20.78], [3.105, 1.363, 24.872], [6.532, 10.415, 19.78], [8.353, 4.863, 24.876], [4.471, 4.863, 23.404], [9.534, 4.798, 21.276], [8.356, 8.362, 24.879], [8.305, 10.113, 22.922], [10.468, 4.863, 18.809], [5.585, 3.112, 23.119], [3.056, 6.612, 22.92], [5.914, 8.364, 24.93], [6.895, 6.807, 15.824], [0.332, 10.11, 23.117], [7.192, 5.098, 20.529], [4.473, 1.362, 23.401], [7.059, 10.112, 24.508], [5.585, 6.614, 23.116], [3.889, 2.611, 15.047], [3.156, 6.794, 17.503], [2.967, 3.46, 15.954], [7.723, 0.973, 15.243], [8.388, 8.937, 15.949], [5.101, 1.314, 18.933], [3.947, 3.511, 19.092], [7.804, 4.168, 15.456], [7.087, 8.051, 20.474], [1.351, 2.725, 13.866], [3.648, 1.102, 14.998], [9.859, 2.938, 19.362], [1.39, 2.151, 12.532], [2.297, 7.103, 18.783], [0.653, 7.073, 16.305], [6.984, 8.241, 16.092], [2.947, 1.794, 17.874], [1.958, 8.333, 12.269], [4.372, 7.668, 17.489], [5.783, 1.515, 13.152], [8.723, 4.798, 17.752], [2.059, 0.701, 12.461], [8.382, 0.348, 17.027], [7.656, 4.003, 16.998], [0.302, 8.226, 17.293], [6.304, 4.508, 17.578], [0.519, 5.747, 17.09], [2.307, 7.166, 16.256]]}, "structure_after_r2SCAN": {"cell_angstrom": [10.5, 10.5, 30.0], "elements": "Si O Si O Si O Si Si O O O Si O Si O O O Si O O O O Si O Si O O O O Si O O O O O O Si Si Si Si Si O O O O O Si O O O O O O O O O Si O O O Si Si O O O Si O Si O O Si Si O O Hf Hf O O Hf O Hf O O O O Hf Hf O Hf O Hf O O Hf O O O O O Hf O Hf O O O O Hf O O O O Hf O O Hf O O Hf Hf O O Hf O Hf Hf O Hf O O O Hf O O O Hf O O O O O O Hf Hf O P P O O O Pa O O O O O O P O P P O O O O O O Pa P O O O O", "tags": "0101000011111101111111011001100100101110100001111000001000010100110100101212211221211221122211122111212111112212111122111222121212212212221212221111111111111111111111111111", "positions_angstrom": [[3.743, 9.258, 7.164], [5.097, 3.155, 11.01], [0.996, 9.025, 6.323], [6.755, 8.824, 17.312], [5.669, 6.847, 7.33], [3.729, 0.395, 7.378], [1.188, 6.043, 6.003], [9.689, 3.949, 5.772], [8.157, 8.516, 12.106], [10.403, 9.774, 12.141], [8.675, 3.396, 12.921], [8.698, 1.129, 9.219], [1.284, 7.43, 9.925], [2.022, 4.461, 10.497], [6.398, 7.084, 8.755], [8.314, 6.017, 13.411], [-0.067, 7.754, 14.571], [7.786, 4.535, 13.699], [0.574, 4.538, 9.69], [8.827, 10.229, 10.057], [1.35, 4.254, 17.721], [2.137, 3.0, 11.275], [3.985, 4.706, 6.125], [8.307, 0.752, 12.374], [2.889, 4.191, 17.23], [5.349, 4.508, 5.199], [6.988, 3.467, 7.033], [8.631, 2.357, 10.318], [3.973, 3.512, 13.44], [10.188, 5.199, 8.438], [9.614, 4.097, 7.399], [10.547, 1.936, 11.817], [8.946, 6.193, 8.722], [3.477, 3.138, 6.363], [2.021, 5.646, 11.621], [4.702, 2.614, 8.445], [5.337, 3.124, 12.577], [8.617, 6.943, 12.122], [4.91, 3.809, 9.548], [4.295, 1.884, 7.06], [8.946, 2.177, 11.915], [2.595, 9.152, 6.015], [4.532, 5.652, 7.375], [8.241, 4.316, 5.067], [0.747, 9.041, 7.933], [3.418, 4.542, 9.646], [1.249, 7.066, 11.512], [7.712, 6.238, 10.966], [10.193, 6.848, 11.833], [8.18, 1.117, 6.028], [0.695, 7.567, 5.656], [9.844, 1.242, 8.038], [0.072, 10.287, 5.835], [0.232, 5.026, 5.186], [1.701, 10.004, 10.2], [2.716, 5.594, 5.6], [6.854, 4.629, 5.881], [5.634, 1.477, 6.248], [7.288, 1.22, 8.439], [6.322, 4.299, 13.092], [9.772, 1.103, 6.386], [8.877, 9.898, 11.668], [5.046, 8.304, 6.828], [3.22, 8.6, 8.557], [6.329, 4.668, 9.362], [7.377, 5.972, 9.428], [6.85, 6.189, 6.391], [1.734, 8.765, 9.163], [0.929, 5.877, 7.614], [10.278, 2.436, 5.588], [1.457, 9.846, 11.793], [7.044, 1.832, 6.943], [3.324, 5.945, 17.12], [2.941, 3.798, 22.474], [5.369, 9.185, 18.747], [1.692, 7.29, 24.061], [5.795, 5.545, 24.485], [9.715, 7.341, 19.006], [2.741, 10.855, 20.315], [0.545, 5.541, 24.487], [1.692, 3.793, 24.061], [4.702, 7.274, 19.229], [8.19, 3.792, 22.475], [5.819, 9.301, 14.929], [8.857, 1.966, 20.845], [9.604, 9.041, 22.957], [6.942, 3.793, 24.061], [5.831, 0.682, 16.875], [2.736, 3.855, 20.452], [0.548, 9.041, 24.481], [4.354, 9.045, 22.956], [5.469, 10.794, 22.671], [6.331, 3.449, 19.608], [5.56, 0.773, 14.779], [9.165, 10.45, 18.687], [0.547, 2.043, 24.484], [8.189, 7.296, 22.474], [1.367, 10.808, 18.74], [10.174, 1.595, 16.706], [5.466, 5.431, 19.125], [2.988, 5.546, 24.433], [8.304, 7.322, 20.415], [0.218, 7.289, 22.671], [4.014, 10.743, 18.768], [4.124, 9.151, 20.792], [4.027, 2.101, 20.755], [8.07, 10.628, 20.366], [9.44, 9.103, 20.858], [0.22, 3.793, 22.67], [2.938, 10.792, 22.473], [1.55, 2.288, 20.205], [9.605, 5.541, 22.958], [1.624, 8.959, 20.502], [7.527, 2.779, 17.302], [0.852, 2.204, 18.172], [1.663, 5.599, 20.036], [8.239, 2.046, 24.432], [1.691, 10.791, 24.058], [0.277, 9.118, 18.935], [4.163, 5.454, 20.866], [5.188, 2.89, 15.624], [9.605, 2.043, 22.957], [5.796, 2.043, 24.486], [6.94, 7.294, 24.06], [8.268, 3.806, 20.272], [2.989, 9.043, 24.431], [2.932, 7.357, 20.346], [2.989, 2.045, 24.426], [6.477, 11.152, 19.322], [8.236, 5.544, 24.429], [4.354, 5.544, 22.958], [9.437, 5.47, 20.792], [8.24, 9.044, 24.433], [8.189, 10.795, 22.475], [10.443, 5.474, 18.568], [5.468, 3.794, 22.672], [2.939, 7.294, 22.474], [5.797, 9.046, 24.484], [6.731, 6.992, 15.538], [0.216, 10.792, 22.671], [7.058, 5.783, 20.176], [4.357, 2.043, 22.955], [6.943, 10.793, 24.062], [5.468, 7.295, 22.67], [3.824, 2.932, 14.874], [2.97, 7.454, 17.093], [2.978, 4.009, 15.594], [7.54, 1.241, 15.002], [8.209, 9.15, 15.468], [5.211, 2.055, 18.243], [3.873, 4.163, 18.657], [7.835, 4.309, 15.343], [6.957, 8.774, 20.076], [1.409, 2.813, 13.746], [3.514, 1.432, 14.83], [9.899, 3.516, 19.056], [1.444, 2.186, 12.431], [2.1, 7.728, 18.382], [0.414, 7.688, 15.94], [6.847, 8.43, 15.748], [2.874, 2.435, 17.517], [1.988, 8.354, 12.236], [4.127, 8.409, 17.086], [5.713, 1.632, 13.005], [8.526, 5.081, 17.672], [2.097, 0.732, 12.413], [8.422, 0.507, 16.594], [7.522, 4.268, 16.856], [0.09, 8.902, 16.884], [6.132, 4.825, 17.26], [0.215, 6.394, 16.75], [2.073, 7.764, 15.868]]}, "run_times": ["melt and quench of 2 cells with the learned potential PET-MAD, 64 runs (172 atoms): 2,131 to 17,304 s each on 4 vCPUs (AMD EPYC, Intel Xeon).", "r²SCAN relaxation, 128 runs (172 atoms): 285 to 2,963 s each on 16 vCPUs (AMD EPYC, Intel Xeon).", "HSE06 single point, 4 runs (172 atoms): 396 to 627 s each on 16 vCPUs (AMD EPYC)."]}